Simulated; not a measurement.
{"material": "amorphous C₄₈H₂₇B₂₅ at 2.007 g/cm³", "nominal_atomic_percent": {"B": 25.0, "C": 48.0, "H": 27.0}, "how_its_cells_were_made": "Learned potentials (NEPs) cooled 6 melts of about 123 atoms (starting temperature 3500 to 4000 K) at 7.7 to 540 K/ps, at the stated density. Of several coolings of each, the amorphous one of lowest energy was annealed by the learned potential PET-MAD. The amorphous ones were 6 from NEP89. VASP, in r²SCAN+rVV10 without spin, then relaxed each glass's atoms at 0 K. Springs hindered gas molecules from forming while it was hot. The density is an input. So fast a quench leaves far more dangling bonds than a real film has, and the composition may really crystallise or unmix.", "cell": "Number 6 of 6. One cell's values scatter about the glass's.", "atoms_in_the_cell": {"B": 31, "C": 59, "H": 33}, "structure": {"method": "A learned potential's quench, last relaxed in r²SCAN+rVV10 by our DFT code.", "cubic_cell_side_angstrom": 9.623, "positions_angstrom": {"B": [[8.71, 0.55, 4.3], [1.38, 8.55, 6.02], [4.43, 4.04, 6.71], [3.75, 0.04, 1.77], [7.66, 2.94, 4.32], [8.24, 7.41, 7.45], [7.62, 1.52, 0.72], [1.2, 4.07, 9.17], [2.53, 7.48, 2.26], [6.3, 5.47, 3.99], [6.73, 4.72, 1.69], [2.41, 4.2, 7.88], [0.29, 2.44, 3.42], [5.21, 2.89, 3.72], [8.5, 9.51, 2.03], [8.47, 7.66, 0.28], [2.45, 2.46, 2.0], [1.51, 0.36, 2.96], [6.35, 7.29, 8.8], [3.82, 0.27, 6.35], [6.8, 8.77, 5.93], [3.27, 8.78, 4.27], [0.68, 4.54, 2.09], [9.43, 8.48, 4.09], [0.15, 3.34, 7.06], [3.16, 2.77, 7.23], [5.53, 7.37, 5.49], [3.91, 6.36, 3.78], [1.71, 5.77, 7.11], [0.88, 2.32, 9.29], [0.15, 0.65, 6.61]], "C": [[9.55, 3.06, 1.97], [8.88, 7.03, 3.98], [6.84, 3.16, 1.76], [1.71, 1.83, 3.35], [4.86, 8.75, 1.16], [2.44, 6.2, 3.25], [6.64, 2.55, 3.14], [0.64, 8.67, 8.62], [2.97, 5.63, 8.46], [1.76, 1.15, 8.75], [8.27, 2.88, 1.12], [2.7, 8.98, 2.77], [1.15, 2.76, 1.13], [6.15, 6.06, 6.58], [3.0, 3.86, 2.6], [2.07, 4.86, 2.74], [1.14, 5.41, 0.31], [3.98, 2.07, 9.57], [1.13, 4.47, 6.63], [3.61, 1.56, 1.35], [6.24, 8.95, 1.01], [9.53, 3.28, 8.59], [7.42, 5.39, 2.88], [9.3, 7.57, 8.54], [4.31, 3.99, 3.14], [9.38, 9.02, 5.61], [8.33, 3.65, 9.42], [2.94, 7.13, 0.82], [3.63, 3.0, 5.75], [5.62, 3.34, 7.51], [8.91, 6.8, 1.48], [4.62, 2.21, 5.0], [8.06, 6.77, 2.73], [0.16, 5.78, 1.29], [3.92, 0.21, 7.88], [4.89, 7.03, 8.98], [0.85, 0.22, 7.94], [8.94, 2.15, 4.65], [6.54, 0.99, 3.02], [8.16, 6.77, 5.31], [7.07, 6.46, 7.69], [1.99, 7.17, 6.51], [9.61, 9.5, 2.94], [6.72, 6.27, 5.24], [6.28, 0.41, 5.36], [2.38, 6.11, 0.05], [4.96, 0.97, 5.5], [7.04, 8.17, 0.16], [8.19, 8.14, 6.1], [3.2, 1.55, 8.3], [4.45, 7.72, 4.39], [4.87, 5.57, 6.93], [9.31, 2.1, 6.16], [7.13, 0.49, 4.28], [4.23, 7.64, 0.45], [2.55, 9.46, 5.51], [7.1, 0.37, 1.72], [4.27, 6.09, 8.15], [4.85, 5.17, 3.64]], "H": [[5.76, 3.77, 8.49], [6.16, 5.29, 0.82], [5.49, 0.69, 3.02], [2.38, 1.99, 4.18], [2.15, 0.78, 5.15], [7.42, 3.41, 8.87], [5.71, 8.17, 6.5], [7.37, 3.82, 5.08], [1.27, 8.55, 9.5], [6.08, 2.73, 1.07], [5.58, 2.25, 7.58], [1.75, 6.56, 4.01], [7.34, 1.34, 9.19], [0.07, 6.32, 3.91], [8.33, 1.87, 6.68], [7.26, 7.51, 2.63], [8.3, 4.73, 9.61], [2.98, 3.61, 5.13], [7.36, 5.53, 8.2], [8.75, 6.01, 5.84], [4.5, 1.9, 1.92], [3.9, 3.16, 9.62], [2.81, 7.59, 7.1], [1.99, 0.57, 0.03], [5.02, 1.84, 9.37], [5.09, 7.99, 3.52], [2.54, 6.82, 5.63], [0.22, 6.61, 8.64], [3.38, 9.01, 8.35], [8.22, 4.74, 3.27], [6.51, 3.57, 6.9], [4.94, 0.19, 8.25], [1.4, 4.45, 5.56]]}}, "density": {"method": "It's an input.", "g_per_cm3": 2.01}, "pressure": {"method": "The static pressure at that density, in r²SCAN+rVV10 by our DFT code.", "known_error": "It was within 1.5 GPa of VASP's in 19 films. It depends on the quench, and isn't a prediction of a deposited film's stress.", "gpa": 3.9}, "thermal_conductivity": {"method": "Calculated by the harmonic theory of Allen and Feldman, in r²SCAN+rVV10 without spin, by our plane-wave PAW DFT code. That relaxed the cell's atoms again at its volume, to 0.003 eV/Å, and found its force constants by perturbation theory, at 500 eV and the k-point (¼, ¼, ¼). They were interpolated to 4×4×4 wavevectors, with the long-ranged forces of the Born charges. A mode's diffusivity sums its couplings to the others by the heat flux, and we gave that sum's delta function a Gaussian's standard deviation of 2.4 meV, which is four spacings of the lower half of the modes. The modes have Bose–Einstein statistics, and the structure is frozen at every temperature. Anharmonicity, the long free paths of sound waves, any electrons' heat and a film's interfaces are left out.", "known_error": "It failed its check, and can read far too low. For 17 films of silicon nitride, silicon and carbon at room temperature, it gave a median 0.7 of the measured value, and 0.4 to 1.0 for eight in ten. It told them apart no better than one constant does. Hydrogenated silicon came out at a third of the measured value, and a bulk diamond-like carbon at under a tenth. Three carbon films read 0.8 to 1.5 at room temperature, and 0.4 to 0.9 at 100 K.", "cautions": ["Some of these results are doubtful; see the notes after them."], "at_300_k_w_per_m_k": 1.38, "along_x_y_and_z_at_300_k_w_per_m_k": [1.47, 1.34, 1.31], "by_temperature_w_per_m_k": {"100 K": 0.407, "150 K": 0.693, "200 K": 0.958, "250 K": 1.19, "300 K": 1.38, "400 K": 1.65, "500 K": 1.83, "600 K": 1.96}, "notes_on_the_results": {"cautions": ["In this cell, halving or doubling the Gaussian changes the value at 100 K by 17%."]}}, "dielectric_response": {"method": "Perturbation theory in r²SCAN+rVV10 by our DFT code, on a shifted 2×2×2 mesh, with the ions' part from the harmonic modes at Γ. One soft mode can dominate that part in a cell.", "known_error": "These weren't checked against measurements, and defect levels in a quenched cell's gap can inflate them. In 16 cells the electronic constant was a median 7% above that of a method in VASP, and the static one 11%.", "electronic_dielectric_constant": 7.36, "static_dielectric_constant": 9.67, "mean_born_charges_e": {"B": 1.27, "C": -0.66, "H": -0.01}}, "run_times": ["r²SCAN+rVV10 relaxation, perturbation theory with a field and Allen–Feldman sums in our DFT code (123 atoms): 576 s on 16 vCPUs (AMD EPYC)."]}